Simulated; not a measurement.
{"formula": "KSrCrO4", "space_group": "Pnma", "property": "band gap", "method": {"name": "HSE06, without phonons or spin–orbit coupling", "program": "dft", "known_error": "In our tests on 44 magnetic insulators of 3d metals, HSE06 missed the measured gap, mostly an edge of absorption, by 0.7 eV on average, and was usually too wide."}, "notes": ["HSE06 can hold up moments and open a false gap in a compound that is really a metal, as many with one d electron or a mixed valence are.", "The remaining notes are on the crystal's structure and ground state.", "r²SCAN+U can choose the wrong magnetic order, or give one to a crystal that really has none."], "caution": "The crystal's structure or ground state is in some doubt; see the notes after the results.", "structure": {"cell": {"a": 7.418, "b": 5.746, "c": 9.977}, "sites": [["K", "4c", 0.1517, 0.25, 0.0801], ["Sr", "4c", 0.4973, 0.25, 0.8026], ["Cr", "4c", 0.2234, 0.25, 0.4173], ["O", "4c", 0.3111, 0.25, 0.5755], ["O", "4c", 0.4984, 0.25, 0.0637], ["O", "8d", 0.2091, 0.5102, 0.8309]], "relaxed_in": "r²SCAN+U (U = 1 eV on Cr)", "starting_structure": "a calculated one from the Materials Cloud three-dimensional crystals database, as copied in the data set Massive Atomic Diversity"}, "values": {"band_gap_eV": 2.09, "gap_type": "direct", "valence_top_at": "Γ", "conduction_bottom_at": "Γ", "least_direct_gap_eV": 2.09, "sizes_of_the_largest_moments_within_atomic_spheres_μB": {"Cr": 0.76}}, "ground_state": {"method": "r²SCAN+U", "program": "dft", "energy_above_hull_meV_per_atom": 6, "band_gap_eV": 0.34, "magnetic_order": "ferromagnetic", "kind_of_order_is_decided_in_this_method": false}, "notes_on_the_results": {"notes": ["Both edges belong to the majority spin.", "The remaining notes are on the crystal's structure and ground state.", "The crystal lies 6 meV per atom above another structure of this formula, one built by analogy with a form of KSrVO₄, in space group P2_12_12_1.", "The magnetic order is undecided, since the lowest states are too close to rank with confidence.", "The gap depends on the order: in r²SCAN+U and on the same k-points, another state, with opposed spins and no net moment, has a gap that is 0.31 eV wider."]}, "run_times": {"this_property": ["HSE06 single point with band energies (28 atoms, 24 k-points, bands at 4 k-points, spin-polarised): 1.9 min on 16 vCPUs (AMD EPYC)."]}}